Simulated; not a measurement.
{"formula": "K3LaY2Te6", "space_group": "C2/m", "property": "refractive index and optical absorption", "method": {"name": "r²SCAN+rVV10 by independent particles, moved to HSE06's gap, without excitons, local fields, phonons or spin–orbit coupling", "program": "dft", "known_error": "In our tests on 54 crystals with direct gaps over 1.2 eV, it missed the refractive index measured below the gap by 3% on average, while Abbe numbers were about a quarter too high, and absorption near the edge was often only half the measured."}, "notes": ["If p, d or f levels of Te form a band edge, spin–orbit coupling mixes them, which can brighten a weak or forbidden transition, though not one that parity forbids, and can shrink the spread between polarisations. r²SCAN+rVV10 misplaces the f levels of La, so the transitions from or to them are unreliable.", "The onsets share the error of HSE06's gap. In our tests on 150 semiconductors to which it gave 1 to 4 eV, HSE06 missed the measured gap by 0.3 eV on average, and was up to about 1 eV too narrow in ionic ones.", "Coordinates of k are in the reciprocal axes of the conventional cell.", "The remaining notes are on the crystal's structure and ground state.", "The gap in r²SCAN+rVV10 is typically 20 to 30% too narrow, by our tests.", "With spin–orbit coupling a gap in r²SCAN+rVV10 is usually too narrow, so it needn't be nearer the real one than the gap without."], "caution": "Some of these results are doubtful; see the notes after them.", "structure": {"cell": {"a": 7.86, "b": 13.617, "c": 8.511, "beta": 107.97}, "sites": [["K", "2a", 0, 0, 0], ["K", "4g", 0, 0.3368, 0], ["La", "2d", 0, 0.5, 0.5], ["Y", "4h", 0, 0.1672, 0.5], ["Te", "4i", 0.2268, 0, 0.7138], ["Te", "8j", 0.244, 0.3279, 0.7151]], "relaxed_in": "r²SCAN+rVV10", "starting_structure": "a calculated one from the Alexandria database"}, "values": {"refractive_index_at_long_wavelengths": 2.46, "electronic_permittivity": 6.04, "refractive_index_at_589_nm": 2.74, "refractive_index_at_589_nm_by_polarisation": {"perpendicular to the ab plane": 2.55, "along b": 2.82, "along a": 2.82}, "birefringence_at_long_wavelengths": 0.157, "birefringence_at_589_nm": 0.273, "abbe_number": null, "onset_of_direct_absorption_at_1_per_μm_eV": 2.82, "onset_above_band_gap_eV": 0.77, "onset_of_direct_absorption_at_10_per_μm_eV": 2.97, "direct_absorption_at_589_nm_per_μm": 0, "efficiency_of_an_ideal_solar_cell_0.5_μm_thick_by_direct_absorption_percent": 5.0}, "ground_state": {"method": "r²SCAN+rVV10", "program": "dft", "energy_above_hull_meV_per_atom": 4, "magnetic_order": "none"}, "notes_on_the_results": {"notes": ["Every transition is moved up by 0.39 eV, which makes the least direct gap 2.61 eV, as in HSE06. The band gap in HSE06 is 2.06 eV, and without phonons nothing is absorbed between the two.", "The transition across r²SCAN+rVV10's least direct gap, at a point near k = (0, 0.84, 0), is forbidden or nearly so: its Kane energy 2|p|²/m is under 0.01 eV. The first transition at that point whose mean Kane energy is 1 eV or more lies 0.40 eV higher.", "Some polarisation reaches 1 per μm at 2.81 eV, and at 2.93 eV all of them do, a spread of 0.12 eV. The first polarisation lies at 9° from a and the last perpendicular to the ab plane, 79° apart.", "Up to 10 eV, the mean ε₂, smoothed by 0.1 eV, has peaks of 11 at 3.2 eV and 8.8 at 5.3 eV.", "The mean index rises by 0.3298 from 656 to 486 nm, for an Abbe number of 5.3, which doesn't count, since the crystal absorbs at or near those wavelengths.", "Sunlight (AM1.5G) offers 13.4 mA/cm² above the band gap of 2.06 eV, of which a film 500 nm thick on a mirror, with no reflection at its front, absorbs 3.1 by direct transitions. With only the radiative loss of a perfect absorber with that gap, a film's efficiency would be 5.0%. With so indirect a gap a real film also absorbs with a phonon's help, as silicon does, and could be far more efficient.", "Spin–orbit coupling, which is left out, narrows the least direct gap by 0.14 eV, and may move the onsets by as much. A solar cell's efficiency could be far from this one."]}, "run_times": {"this_property": ["HSE06 single point with band energies (12 atoms, 3×3×3 k-mesh, bands at 8 k-points): 19 s on 16 vCPUs (AMD EPYC).", "r²SCAN+rVV10 single point with independent-particle optics (12 atoms, 36 k-points, 174 bands, k·p interpolation between the k-points): 77 s on 4 vCPUs (AMD EPYC).", "r²SCAN+rVV10 single point with independent-particle optics (12 atoms, 36 k-points, 1 k-point for the optics, 47 empty bands): 35 s on 4 vCPUs (AMD EPYC).", "Together these used 13 vCPU-minutes."]}}